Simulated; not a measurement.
{"formula": "Mg8NiZn2", "space_group": "C2/m", "property": "plasma frequency and Fermi velocity", "method": {"name": "r²SCAN", "program": "The DFT code and BoltzTraP2 26.3.1", "known_error": "In our tests on 28 metals, its plasma frequencies missed the measured ones by 13% in the median and were mostly too high, most of all in the magnets Fe and FeSn, at 1.7 and 2.6 times the measured."}, "notes": ["BoltzTraP2 interpolated the bands from 13394 irreducible k-points. The sums over the Fermi surface are at 300 K, without spin–orbit coupling. The plasma frequency is Drude's, unscreened. All electrons are taken to have one mean free path λ, which isn't calculated. Correlations that make electrons heavier are left out."], "structure": {"cell": {"a": 15.233, "b": 4.597, "c": 6.493, "beta": 112.84}, "sites": [["Mg", "4i", 0.102, 0, 0.4258], ["Mg", "4i", 0.1574, 0, 0.9292], ["Mg", "4i", 0.3124, 0, 0.7441], ["Mg", "4i", 0.4813, 0, 0.2149], ["Ni", "2a", 0, 0, 0], ["Zn", "4i", 0.3192, 0, 0.3214]], "relaxed_in": "r²SCAN", "starting_structure": "a calculated one from the Alexandria database"}, "values": {"plasma_frequency_eV": 6.02, "rms_fermi_velocity_1e5_m_per_s": 9.23, "resistivity_times_mean_free_path_1e-16_ohm_m2": 13.0, "lowest_plasma_frequency_eV": 5.59, "highest_plasma_frequency_eV": 6.36, "resistivity_times_mean_free_path_along_best_axis_1e-16_ohm_m2": 11.5, "resistivity_times_mean_free_path_along_worst_axis_1e-16_ohm_m2": 15.1}, "ground_state": {"method": "r²SCAN", "program": "dft", "energy_above_hull_meV_per_atom": 66, "magnetic_order": "none"}, "notes_on_the_results": {"notes": ["The plasma frequency is 6.36 eV along b, 6.09 at 5° from c and 5.59 at 5° from the normal to the bc plane, with a root mean square of 6.02. On their own k-mesh, these sums have 0.31 states per eV and atom at the Fermi level.", "The resistivity times λ is 11.5 × 10⁻¹⁶ Ω m² along b, 13.0 at 7° from c and 15.1 at 7° from the normal to the bc plane, with a harmonic mean of 13.0."]}, "run_times": {"this_property": ["r²SCAN single point with band energies, 18 runs (11 atoms, 243 k-points): from 8 s (bands at 320 k-points) to 52 s (bands at 2,114 k-points) on 16 vCPUs (AMD EPYC), summing to 8.2 min.", "BoltzTraP2, band interpolation and Boltzmann transport, 4 runs (11 atoms): from 11 s (7 bands, 102 irreducible k-points) to 34 s (8 bands, 2,071 irreducible k-points) on 4 vCPUs (AMD EPYC), summing to 74 s.", "BoltzTraP2, band interpolation and Boltzmann transport, 2 runs (11 atoms, 8 bands): 1.9 min (6,344 irreducible k-points) and 9.8 min (13,394 irreducible k-points) on 32 vCPUs.", "Together these used 8.5 vCPU-hours."]}}